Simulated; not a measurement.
{"formula": "Y2CrC2", "space_group": "C2/m", "property": "plasma frequency and Fermi velocity", "method": {"name": "r²SCAN", "program": "The DFT code and BoltzTraP2 26.3.1", "known_error": "In our tests on 28 metals, its plasma frequencies missed the measured ones by 13% in the median and were mostly too high, most of all in the magnets Fe and FeSn, at 1.7 and 2.6 times the measured."}, "notes": ["BoltzTraP2 interpolated the bands from 490 irreducible k-points. The sums over the Fermi surface are at 300 K, without spin–orbit coupling. The plasma frequency is Drude's, unscreened. All electrons are taken to have one mean free path λ, which isn't calculated. Correlations that make electrons heavier are left out.", "These are the figures of the magnetic order that is given, and can change much with that order.", "The remaining notes are on the crystal's structure and ground state.", "r²SCAN puts the magnetic metals Cr, Fe and Co too low in energy beside many of their compounds, so one that has been made can seem unstable, most of all where that element is among its competing phases.", "r²SCAN can give a metal moments that are too large, or that the real one lacks, and can choose the wrong order."], "structure": {"cell": {"a": 11.028, "b": 5.095, "c": 6.655, "beta": 119.13}, "sites": [["Y", "4i", 0.0323, 0, 0.2749], ["Y", "4i", 0.3201, 0, 0.8804], ["Cr", "4i", 0.3682, 0, 0.3715], ["C", "4i", 0.1916, 0, 0.1238], ["C", "4i", 0.4903, 0, 0.7117]], "relaxed_in": "r²SCAN", "starting_structure": "a calculated one from the Alexandria database"}, "values": {"plasma_frequency_eV": 1.74, "rms_fermi_velocity_1e5_m_per_s": 2.08, "resistivity_times_mean_free_path_1e-16_ohm_m2": 36.9, "lowest_plasma_frequency_eV": 1.31, "highest_plasma_frequency_eV": 2.2, "resistivity_times_mean_free_path_along_best_axis_1e-16_ohm_m2": 23.5, "resistivity_times_mean_free_path_along_worst_axis_1e-16_ohm_m2": 56.2}, "ground_state": {"method": "r²SCAN", "program": "dft", "energy_above_hull_meV_per_atom": 49, "magnetic_order": "antiferromagnetic"}, "notes_on_the_results": {"notes": ["The plasma frequency is 2.20 eV along b, 1.60 at 13° from a and 1.31 at 13° from the normal to the ab plane, with a root mean square of 1.74. On their own k-mesh, these sums have 0.44 states per eV and atom at the Fermi level.", "The resistivity times λ is 23.5 × 10⁻¹⁶ Ω m² along b, 47.9 at 8° from a and 56.2 at 8° from the normal to the ab plane, with a harmonic mean of 36.9."]}, "run_times": {"this_property": ["r²SCAN single point with band energies, 5 runs (20 atoms, 280 k-points, spin-polarised): from 40 s (bands at 74 k-points) to 79 s (bands at 490 k-points) on 16 vCPUs (AMD EPYC), summing to 4.7 min.", "BoltzTraP2, band interpolation and Boltzmann transport, 3 runs (20 atoms, 14 bands): from 3 s (74 irreducible k-points) to 3 s (490 irreducible k-points) on 4 vCPUs (Intel Xeon), summing to 9 s.", "Together these used 76 vCPU-minutes."]}}